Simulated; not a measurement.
{"formula": "CaAg2In3", "space_group": "Immm", "property": "plasma frequency and Fermi velocity", "method": {"name": "r²SCAN", "program": "The DFT code and BoltzTraP2 26.3.1", "known_error": "In our tests on 28 metals, its plasma frequencies missed the measured ones by 13% in the median and were mostly too high, most of all in the magnets Fe and FeSn, at 1.7 and 2.6 times the measured."}, "notes": ["BoltzTraP2 interpolated the bands from 2349 irreducible k-points. The sums over the Fermi surface are at 300 K, without spin–orbit coupling. The plasma frequency is Drude's, unscreened. All electrons are taken to have one mean free path λ, which isn't calculated. Correlations that make electrons heavier are left out."], "values": {"plasma_frequency_eV": 4.9, "rms_fermi_velocity_1e5_m_per_s": 7.38, "resistivity_times_mean_free_path_1e-16_ohm_m2": 16.2, "lowest_plasma_frequency_eV": 4.07, "highest_plasma_frequency_eV": 5.95, "resistivity_times_mean_free_path_along_best_axis_1e-16_ohm_m2": 11.4, "resistivity_times_mean_free_path_along_worst_axis_1e-16_ohm_m2": 21.1}, "structure": {"cell": {"a": 4.573, "b": 8.623, "c": 14.39}, "sites": [["Ca", "4i", 0, 0, 0.3729], ["Ag", "4g", 0, 0.3419, 0], ["Ag", "4j", 0.5, 0, 0.199], ["In", "4h", 0, 0.3374, 0.5], ["In", "8l", 0, 0.2026, 0.1751]], "relaxed_in": "r²SCAN", "starting_structure": "a calculated one from the Alexandria database"}, "ground_state": {"method": "r²SCAN", "program": "dft", "energy_above_hull_meV_per_atom": 53, "magnetic_order": "none"}, "notes_on_the_results": {"notes": ["The plasma frequency is 5.95 eV along a, 4.50 along c and 4.07 along b, with a root mean square of 4.90. On their own k-mesh, these sums have 0.40 states per eV and atom at the Fermi level.", "The resistivity times λ is 11.4 × 10⁻¹⁶ Ω m² along a, 20.1 along c and 21.1 along b, with a harmonic mean of 16.2."]}, "run_times": {"this_property": ["r²SCAN single point with band energies, 11 runs (12 atoms, 192 k-points): from 15 s (bands at 58 k-points) to 51 s (bands at 903 k-points) on 16 vCPUs (AMD EPYC), summing to 6.3 min.", "BoltzTraP2, band interpolation and Boltzmann transport, 5 runs (12 atoms): from 6 s (8 bands, 58 irreducible k-points) to 32 s (9 bands, 2,349 irreducible k-points) on 4 vCPUs (Intel Xeon), summing to 66 s.", "Together these used 1.8 vCPU-hours."]}}